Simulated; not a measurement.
{"formula": "BaCa2V2O8", "space_group": "R-3", "property": "Seebeck coefficient against doping and temperature", "of": {"carriers": "holes"}, "method": {"name": "Boltzmann equation at a constant relaxation time, on HSE06's bands with spin–orbit coupling, as our own script fitted them to its levels and r²SCAN's", "program": "The DFT code and BoltzTraP2 26.3.1", "known_error": "In our only tests with gaps over 1 eV in r²SCAN, on three oxides and TiCoSb, whose gaps reach 2.2 eV, it fell short of all 14 measured coefficients, typically by a third."}, "notes": ["BoltzTraP2 interpolated the bands from 168 k-points that symmetry leaves distinct, and misses further points near the edges by about 2 meV.", "Each mass is that of one parabolic band with as many holes and the same conductivity or Seebeck coefficient.", "The values without an axis are for grains of all orientations side by side.", "While one sign of carrier conducts, the coefficient depends on how the relaxation time changes with energy, and not on its length. The second set of values has scattering in proportion to the density of states, which in doped crystals missed measurements by more, nearly always falling short, and sometimes had the wrong sign.", "Doping only moves the Fermi level in the static crystal's bands, which is crude at 10²¹ per cm³. Phonon drag and polarons are left out, and whether the crystal can be so doped or so heated isn't calculated.", "The remaining notes are on the crystal's structure and ground state.", "In our tests on thirteen oxides of pentavalent V, the gap in r²SCAN was from 13% narrower than the measured one to 30% wider, and more often wider."], "caution": "Some of these results are doubtful; see the notes after them.", "values": {"net_doping_per_cm3": [1e+18, 1e+19, 1e+20, 1e+21], "seebeck_coefficient_microvolt_per_K": {"300 K": [823, 625, 426, 229], "600 K": [873, 675, 477, 278], "900 K": [900, 702, 504, 305]}, "seebeck_coefficient_with_scattering_by_density_of_states_microvolt_per_K": {"300 K": [785, 586, 389, 199], "600 K": [867, 669, 471, 274], "900 K": [904, 705, 507, 309]}, "seebeck_coefficient_by_axis_microvolt_per_K": {"a": {"300 K": [823, 624, 426, 228], "600 K": [874, 676, 477, 279], "900 K": [907, 709, 511, 312]}, "c": {"300 K": [824, 625, 427, 229], "600 K": [873, 675, 476, 277], "900 K": [896, 697, 499, 300]}}, "conductivity_over_relaxation_time_1e18_per_ohm_m_s": {"300 K": [0.0049, 0.049, 0.48, 4.7], "600 K": [0.0035, 0.035, 0.35, 3.4], "900 K": [0.0028, 0.028, 0.28, 2.7]}, "conductivity_over_relaxation_time_by_axis_1e18_per_ohm_m_s": {"a": {"300 K": [0.0028, 0.028, 0.28, 2.7], "600 K": [0.002, 0.02, 0.2, 2.0], "900 K": [0.0017, 0.017, 0.17, 1.6]}, "c": {"300 K": [0.0089, 0.089, 0.89, 8.5], "600 K": [0.0065, 0.065, 0.64, 6.3], "900 K": [0.0051, 0.051, 0.51, 5.0]}}, "fermi_level_below_the_valence_band_top_eV": {"300 K": [-0.19, -0.13, -0.07, -0.01], "600 K": [-0.43, -0.31, -0.19, -0.07], "900 K": [-0.69, -0.51, -0.33, -0.15]}, "conductivity_mass_in_electron_masses": {"300 K": [5.8, 5.8, 5.8, 6.0], "600 K": [8.0, 8.0, 8.0, 8.3], "900 K": [10, 10, 10, 10]}, "seebeck_mass_in_electron_masses": {"300 K": [13, 13, 13, 12], "600 K": [9.5, 9.5, 9.5, 9.2], "900 K": [7.8, 7.8, 7.8, 7.6]}, "highest_power_factor_over_relaxation_time_1e10_W_per_m_K2_s": {"300 K": 24, "600 K": 26, "900 K": 25}, "doping_at_that_power_factor_per_cm3": {"300 K": 1e+21, "600 K": 1e+21, "900 K": 1e+21}, "seebeck_coefficient_at_that_power_factor_microvolt_per_K": {"300 K": 229, "600 K": 278, "900 K": 305}, "gap_of_these_bands_eV": 5.38}, "structure": {"cell": {"a": 5.562, "c": 19.838}, "sites": [["Ba", "3a", 0, 0, 0], ["Ca", "6c", 0, 0, 0.199], ["V", "6c", 0, 0, 0.4115], ["O", "6c", 0, 0, 0.3264], ["O", "18f", 0.0096, 0.4191, 0.2269]], "relaxed_in": "r²SCAN", "starting_structure": "a calculated one from the Open Quantum Materials Database"}, "ground_state": {"method": "r²SCAN", "program": "dft", "energy_above_hull_meV_per_atom": 0, "magnetic_order": "none"}, "notes_on_the_results": {"notes": ["The holes are so heavy that they may hop rather than move in bands, which the calculation assumes.", "The bands are r²SCAN's, corrected by a fit to HSE06's own levels at 36 k-points. Near the edges the fit misses a point that is left out of it by about 3 meV, on average.", "The bands have a gap of 5.38 eV, against a gap of 4.16 eV in r²SCAN with spin–orbit coupling.", "Within 0.3 eV of their top, the valence bands have maxima at the zone-boundary point k = (0, 0, 1.5) (one valley), at the zone-boundary point k = (0, 0, 1.5) (one valley, 0.02 eV lower), at a point near k = (0, 0, 0.71) (2 valleys, 0.28 eV lower) and at the zone-boundary point k = (0, 0.5, 1) (3 valleys, 0.30 eV lower). Here k is in the reciprocal axes of the conventional cell. Valleys with a barrier of under 15 meV between them count as one.", "The highest power factor is sought among the dopings of 10¹⁷ to 10²¹ per cm³ that give the coefficient the carriers' own sign, and leave the Fermi level within 0.5 eV of the gap. At 300, 600 and 900 K it is still rising at one of those limits."]}, "run_times": {"this_property": ["r²SCAN+SOC single point with band energies, 6 runs (13 atoms, 4×4×4 k-mesh): from 6 s (bands at 5 k-points) to 36 s (bands at 43 k-points) on 16 vCPUs, summing to 1.7 min.", "Gaussian-process model of a hybrid's correction to the bands, 3 runs: 1 to 2 s each on 4 vCPUs (AMD EPYC), summing to 4 s.", "HSE06+SOC single point with band energies, 2 runs (13 atoms, 25 k-points, light settings): 65 s (bands at 18 k-points) and 2.7 min (bands at 13 k-points) on 16 vCPUs.", "BoltzTraP2, band interpolation and Boltzmann transport (13 atoms, 16 bands, 168 irreducible k-points): 7 s on 4 vCPUs (AMD EPYC).", "BoltzTraP2, band interpolation and search for valleys (13 atoms, 16 bands, 168 irreducible k-points): 3 s on 4 vCPUs (AMD EPYC).", "Together these used 89 vCPU-minutes."]}}